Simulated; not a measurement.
{"formula": "Rb2GeF6", "space_group": "Fm-3m", "property": "spin–orbit splittings at the band edges", "method": {"name": "r²SCAN with spin–orbit coupling", "program": "dft", "known_error": "In our tests on 11 semiconductors with no atom heavier than tellurium, r²SCAN's split-off energies were typically 5% under the measured ones (in Carrier and Wei, arXiv:cond-mat/0403409), while its gaps are usually too narrow, and its spin splittings have had only one test against measurement (Sakano et al., arXiv:1205.3005)."}, "notes": ["The bands, and so the gap, were made self-consistent with spin–orbit coupling, with no atom moved.", "The crystal has an inversion, which with time reversal keeps every level twofold, so no band's spins are split.", "The remaining notes are on the crystal's structure and ground state.", "The gap of a halide in r²SCAN is typically 25 to 35% too narrow, by our tests."], "values": {"r²SCAN_gap_without_the_coupling_eV": 7.34, "r²SCAN_gap_with_the_coupling_eV": 7.33, "valence_top_at": "Γ", "conduction_bottom_at": "Γ", "valence_split_off_energy_eV": 0.033, "valence_spin_splitting_meV": 0, "valence_spin_splitting_coefficient_α_eV_Å": 0, "conduction_spin_splitting_meV": 0, "conduction_spin_splitting_coefficient_α_eV_Å": 0}, "structure": {"cell": {"a": 8.508}, "sites": [["Rb", "8c", 0.25, 0.25, 0.25], ["Ge", "4a", 0, 0, 0], ["F", "24e", 0.2122, 0, 0]], "relaxed_in": "r²SCAN", "starting_structure": "a calculated one from the Materials Project"}, "ground_state": {"method": "r²SCAN", "program": "dft", "energy_above_hull_meV_per_atom": 0, "magnetic_order": "none"}, "notes_on_the_results": {"notes": ["Without the coupling, the valence edge at Γ is a threefold level. With it, the edge there is fourfold, counting spins, and a twofold level lies 33 meV lower, which is the split-off energy.", "Without the coupling, the conduction edge isn't a threefold level that lies clear of the other bands, so it gets no split-off energy."]}, "run_times": {"this_property": ["r²SCAN+SOC single point with band energies (9 atoms, 4×4×4 k-mesh, with a search for the band edges over many further k-points): 5 s on 16 vCPUs (AMD EPYC)."]}}